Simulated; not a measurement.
{"formula": "Sr3MoN4", "space_group": "C2/c", "property": "surface energy and band edges", "of": {"face": "(0 0 1)", "termination": "Sr, with N at 0.11 Å beneath it as cut"}, "method": {"name": "r²SCAN on a slab, with HSE06 for the band edges that are marked so", "program": "dft", "known_error": "In our tests on ten faces, ionisation energies were on average 0.4 eV off in HSE06 and 0.8 in r²SCAN, and up to 1.1 and 1.7 too low (MgO), and seven faces' affinities 0.3 and 0.4 eV off on average, and up to 0.9 and 1.2; the surface energy is untested."}, "notes": ["The band edges are the crystal's own, and leave out the face's states in the gap.", "The cut breaks 15.2 Sr–N (2.52 to 2.86 Å) bonds per nm², for the two new faces together.", "The slab is bare and stoichiometric. A learned potential (PET-OMat) chose its cut and starting positions, from which r²SCAN relaxed it, with its middle held. A reconstruction may have been missed.", "The remaining notes are on the crystal's structure and ground state.", "The gap in r²SCAN is typically 20 to 30% too narrow, by our tests."], "caution": "Some of these results are doubtful; see the notes after them.", "structure": {"cell": {"a": 17.855, "b": 10.307, "c": 9.899, "beta": 98}, "sites": [["Sr", "4e", 0, 0.0136, 0.25], ["Sr", "8f", 0.0219, 0.3392, 0.588], ["Sr", "8f", 0.1537, 0.2344, 0.0998], ["Sr", "8f", 0.1773, 0.1279, 0.4542], ["Sr", "8f", 0.1859, 0.4651, 0.7983], ["Mo", "4e", 0, 0.3346, 0.25], ["Mo", "8f", 0.1758, 0.1479, 0.7882], ["N", "8f", 0.0505, 0.2224, 0.3776], ["N", "8f", 0.065, 0.4335, 0.1568], ["N", "8f", 0.0978, 0.2536, 0.8359], ["N", "8f", 0.1396, 0.0023, 0.6921], ["N", "8f", 0.2348, 0.2468, 0.684], ["N", "8f", 0.2396, 0.0947, 0.9432]], "relaxed_in": "r²SCAN", "starting_structure": "a measured one from the Crystallography Open Database", "slab": {"atoms": 144, "thickness_A": 29.4, "surface_cell": {"a": 10.31, "b": 10.31, "gamma": 120.0}}}, "values": {"surface_energy_J_per_m2": 0.75, "ionisation_energy_eV": 3.14, "electron_affinity_eV": 0.79, "ionisation_energy_hse06_eV": 3.56, "electron_affinity_hse06_eV": 0.55, "gap_at_face_eV": 2.07, "filled_surface_states_above_valence_top_eV": 0.15, "empty_surface_states_below_conduction_bottom_eV": 0.13, "tensile_surface_stress_averaged_over_directions_N_per_m": 1.0, "outer_atoms_move_out_from_slab_middle_A": {"Sr": -0.14}}, "ground_state": {"method": "r²SCAN", "program": "dft", "energy_above_hull_meV_per_atom": 0, "magnetic_order": "none"}, "notes_on_the_results": {"notes": ["The lowest of the face's empty states lies only 0.92 eV under the vacuum level, and so may reach well outside the face."]}, "run_times": {"this_property": ["The learned potential PET-OMat, first guess at the structure, which DFT may not use (48 atoms): 17 s on 4 vCPUs (AMD EPYC).", "The learned potential PET-OMat, screening and relaxations of candidate slabs, 4 runs: from 2.5 min (at most 128 atoms, 1 face) to 19 min (at most 200 atoms, 6 faces) on 16 vCPUs (AMD EPYC), summing to 40 min.", "r²SCAN relaxation in a fixed cell, 8 runs (cell with vacuum): from 59 s (96 atoms, 4 k-points, 5 steps) to 8.0 min (144 atoms, 9 k-points, 9 steps) on 16 vCPUs, summing to 22 min.", "r²SCAN single point, 2 runs (96 atoms, cell with vacuum): 4 s (4 k-points) and 4 s (6 k-points) on one H100 GPU.", "r²SCAN single point, 2 runs (48 atoms): 14 s (12 k-points) and 99 s (18 k-points) on 4 vCPUs (Intel Xeon).", "r²SCAN single point, 13 runs: from 9 s (48 atoms, 18 k-points) to 4.8 min (144 atoms, 9 k-points, cell with vacuum) on 16 vCPUs, summing to 20 min.", "r²SCAN single point with band energies, 5 runs: from 10 s (48 atoms, 18 k-points, bands at 1 k-point) to 11 min (144 atoms, 9 k-points, bands at 14 k-points, cell with vacuum) on 16 vCPUs (Intel Xeon), summing to 30 min.", "r²SCAN single point with band energies (48 atoms, 8 k-points, bands at 1 k-point): 15 s on 4 vCPUs (AMD EPYC).", "HSE06 single point (48 atoms, 15 k-points): 25 s on 32 vCPUs (AMD EPYC).", "HSE06 single point, 3 runs (96 atoms, 4 k-points, cell with vacuum): 2.5 to 4.1 min each on 16 vCPUs, summing to 9.5 min.", "Together these used 33 vCPU-hours and 8 s of an H100.", "These runs were for 4 cuts of its faces together."]}}